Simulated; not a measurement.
{"formula": "Na6OsO6", "space_group": "R-3", "property": "band gap", "method": {"name": "HSE06, without phonons or spin–orbit coupling", "program": "dft", "known_error": "In our one test on a magnet of a 4d or 5d metal HSE06's gap was about 2 eV wider than the measured one, and in 44 magnetic insulators of 3d metals it missed by 0.7 eV on average."}, "notes": ["Whether the gap is direct is judged in the zone of the magnetic cell, which is twice as large as the crystal's primitive cell and folds its bands.", "Spin–orbit coupling, which is left out, may change this gap.", "The remaining notes are on the crystal's structure and ground state.", "The magnetic orders were compared without spin–orbit coupling, which is strong on Os, and can change which is lowest.", "r²SCAN can choose the wrong magnetic order, or give one to a crystal that really has none."], "caution": "Some of these results are doubtful; see the notes after them.", "values": {"band_gap_eV": 1.48, "gap_type": "indirect, but nearly direct", "least_direct_gap_eV": 1.5, "band_gap_with_spin_orbit_eV": null}, "structure": {"cell": {"a": 8.82, "c": 7.362}, "sites": [["Na", "18f", 0.0471, 0.2609, 0.6695], ["Os", "3a", 0, 0, 0], ["O", "18f", 0.0447, 0.1978, 0.1549]], "relaxed_in": "r²SCAN", "starting_structure": "a calculated one, made by putting other elements into a structure from the Materials Project or the Crystallography Open Database and relaxing it with the learned potential PET-OMat"}, "ground_state": {"method": "r²SCAN", "program": "dft", "energy_above_hull_meV_per_atom": 0, "band_gap_eV": 0.25, "band_gap_with_spin_orbit_eV": 0.22, "magnetic_order": "antiferromagnetic"}, "notes_on_the_results": {"notes": ["HSE06 can hold up moments and open a false gap in a compound of a 4d or 5d metal that is really a metal, as many ruthenates and molybdates are.", "HSE06 with spin–orbit coupling isn't set up here for magnets. The change that the coupling makes in r²SCAN would leave a gap of 1.45 eV, but what it does to this partly filled shell there needn't hold in HSE06.", "The remaining notes are on the crystal's structure and ground state.", "In its magnetic order, a distortion strains the crystal by up to 0.4% and shifts atoms by up to 0.03 Å, which is averaged out in the structure that is given."]}, "run_times": {"this_property": ["HSE06 single point with band energies (26 atoms, 24 k-points, bands at 7 k-points, spin-polarised): 3.1 min on 16 vCPUs (Intel Xeon)."]}}